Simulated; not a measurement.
{"formula": "Bi2SnSe4", "space_group": "Cmcm", "property": "band gap", "method": {"name": "HSE06, without phonons or spin–orbit coupling, but for the values that name the coupling", "program": "dft", "known_error": "In our tests on 56 compounds of Tl, Pb or Bi, HSE06 without spin–orbit coupling missed the measured gap by 0.5 eV on average, and was usually too wide."}, "notes": ["HSE06's band edges were sought on its k-mesh, at points where the ground state's bands lie at or near their edges, and where its own levels pointed to a narrower gap. So a place that symmetry doesn't fix is usually taken from those bands, and is only rough.", "The change that spin–orbit coupling makes to the gap is from HSE06 made self-consistent with it.", "The gap with the coupling is the one to compare with measurement.", "In our tests on 16 gaps under 4 eV, HSE06 with the coupling was 0.2 eV narrower than measured on average, and it can be 1 eV narrower in an ionic crystal.", "Coordinates of k are in the reciprocal axes of the conventional cell.", "The remaining notes are on the crystal's structure and ground state.", "The ground state's two gaps alone don't show whether spin–orbit coupling has inverted the bands."], "caution": "Some of these results are doubtful; see the notes after them.", "structure": {"cell": {"a": 4.135, "b": 13.682, "c": 14.157}, "sites": [["Bi", "8f", 0, 0.3599, 0.0637], ["Sn", "4c", 0, 0.0939, 0.25], ["Se", "4a", 0, 0, 0], ["Se", "4c", 0, 0.457, 0.25], ["Se", "8f", 0, 0.2753, 0.6223]], "relaxed_in": "r²SCAN+rVV10", "starting_structure": "a calculated one from the Alexandria database"}, "values": {"band_gap_eV": 0.96, "gap_type": "indirect", "valence_top_at": "near k = (0.17, 0, 0)", "conduction_bottom_at": "zone-boundary point k = (0, 1, 0)", "least_direct_gap_eV": 1.26, "least_direct_gap_at": "zone-boundary point k = (0, 1, 0)", "band_gap_with_spin_orbit_eV": 0.3, "least_direct_gap_with_spin_orbit_eV": 0.53}, "ground_state": {"method": "r²SCAN+rVV10", "program": "dft", "energy_above_hull_meV_per_atom": 41, "band_gap_eV": 0.76, "band_gap_with_spin_orbit_eV": 0.18, "magnetic_order": "none"}, "notes_on_the_results": {"notes": ["In so narrow a gap the coupling may have inverted the bands, which this calculation doesn't check.", "The remaining notes are on the crystal's structure and ground state.", "Another structure of this formula, one built by analogy with a form of PbBi₂Se₄, in space group R-3m, lies 30 meV per atom below the crystal."]}, "run_times": {"this_property": ["HSE06 single point with band energies (14 atoms, 40 k-points, bands at 9 k-points): 33 s on 32 vCPUs (AMD EPYC).", "HSE06 single point with band energies, 2 runs (14 atoms, bands at 9 k-points): 25 s (12 k-points) and 36 s (24 k-points) on 16 vCPUs (AMD EPYC).", "HSE06+SOC single point with band energies, 2 runs (14 atoms, 24 k-points): 91 s (bands at 1 k-point) and 2.5 min (bands at 4 k-points) on 32 vCPUs (AMD EPYC).", "Together these used 2.7 vCPU-hours."]}}